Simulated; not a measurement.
{"formula": "CaAg7Ga5", "space_group": "Imm2", "property": "orbital make-up of the electronic states", "method": {"name": "r²SCAN, with Löwdin's projections of the states", "program": "our DFT code", "known_error": "In our tests on 61 crystals, our DFT code and VASP agreed within 0.05 eV on a centre and 1 point on a share nine times in ten, but another choice of orbitals often changes a share by 10 to 60% of itself, and typically moves a centre by 0.1 eV, or by 0.3 for an early metal's d and 0.7 for a metal's p."}, "notes": ["Our DFT code projects the states on free atoms' orbitals, made orthogonal by Löwdin's method, and our own script averages over energy, so counts and shares are approximate.", "A shell's centre is the mean energy of the middle 80% of its filled states, over all its element's atoms, and its marks are the means around their 10% and 90% points. Its count includes its share of the bonds, so a formally empty shell has one too.", "Energies are from the Fermi level, and states are counted down to −12 eV, or −17 for Ga 4s and Ga 4p. A shell may have gaps between its marks, so its centre is a mean and needn't be a level. Weight in a distant band can pull a mark far out, and the centre too.", "Densities of states are of both spins, and are converged to about 5%, except beside narrow peaks and in dips. Those at the Fermi level are averaged over about 0.1 eV, so beside a steep edge they take in its tail.", "The rest of the states lies in shells that aren't named, such as most elements' outer s, or in no orbital, as between the atoms. Most metals' empty p shells aren't projected on, so their neighbours' counts and shares take in part of that weight.", "The empty d shell of Ca is projected on for the shares, and not for the counts.", "The d shell of Ca is wide enough to take in part of the neighbours' states, so its weight at the Fermi level can be too high."], "structure": {"cell": {"a": 5.326, "b": 9.381, "c": 9.261}, "sites": [["Ca", "2a", 0, 0, 0], ["Ag", "2a", 0, 0, 0.34], ["Ag", "2a", 0, 0, 0.6472], ["Ag", "2b", 0, 0.5, 0.2809], ["Ag", "4d", 0, 0.287, 0.5043], ["Ag", "4d", 0, 0.3484, -0.0002], ["Ga", "2b", 0, 0.5, 0.7197], ["Ga", "8e", 0.249, 0.2522, 0.2532]], "relaxed_in": "r²SCAN", "starting_structure": "a calculated one from the Alexandria database"}, "values": {"filled_shells": {"Ag 4d": {"electrons_per_atom": 9.8, "centre_eV": -5.33, "lower_mark_eV": -6.4, "upper_mark_eV": -4.1}, "Ga 4s": {"electrons_per_atom": 1.2, "centre_eV": -6.89, "lower_mark_eV": -10.1, "upper_mark_eV": -1.5}, "Ga 4p": {"electrons_per_atom": 2.6, "centre_eV": -3.78, "lower_mark_eV": -8.1, "upper_mark_eV": -0.7}}, "states_at_the_fermi_level_per_eV_per_atom": 0.3, "mean_states_per_eV_per_atom_in_ranges_from_the_fermi_level": {"−1.5 to 0 eV": 0.29, "−0.3 to 0 eV": 0.29, "0 to 0.3 eV": 0.28, "0 to 1.5 eV": 0.3}, "shares_at_the_fermi_level_percent": {"Ga 4p": 42, "Ga 4s": 13, "Ca 3d": 12, "Ag 4d": 9, "the rest": 24}, "states_at_the_fermi_level_per_eV_per_atom_of_its_element": {"Ca 3d": 0.46, "Ag 4d": 0.052, "Ga 4s": 0.11, "Ga 4p": 0.33}}, "ground_state": {"method": "r²SCAN", "program": "our DFT code", "energy_above_hull_meV_per_atom": 55, "magnetic_order": "none"}, "notes_on_the_results": {"notes": ["Within 1.5 eV of the Fermi level the density of states, per eV and atom and averaged over about 0.1 eV, is highest (0.35) at +1.05 eV. Within 1.5 eV of the Fermi level it is lowest (0.26) at −0.80 eV."]}, "run_times": {"this_property": ["Our DFT code, r²SCAN single point with density of states, 2 runs (13 atoms, 8×8×8 k-mesh, 14×14×14 k-mesh for the density of states): 3.5 to 5.9 min each on 16 vCPUs (Intel Xeon).", "Of these, the runs added for the analysis of the shells (methods run: r²SCAN) used 57 vCPU-minutes.", "Of these, the runs added for the analysis of the Fermi level (methods run: r²SCAN) used 94 vCPU-minutes.", "A calculation may also rest on runs that weren't added for it."]}}